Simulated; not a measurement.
{"formula": "IrSbS", "space_group": "P2_13", "property": "surface energy and band edges", "of": {"face": "(1 1 1)", "terminations": ["3 Sb, with S at 0.80 Å beneath it as cut", "3 S, with Sb at 0.88 Å beneath it as cut"]}, "method": {"name": "r²SCAN on a slab, with HSE06 for the band edges that are marked so", "program": "dft", "known_error": "In our tests on ten faces, ionisation energies were on average 0.4 eV off in HSE06 and 0.8 in r²SCAN, and up to 1.1 and 1.7 too low (MgO), and seven faces' affinities 0.3 and 0.4 eV off on average, and up to 0.9 and 1.2; the surface energy is untested."}, "notes": ["The band edges given are the crystal's own.", "The surface stress is rough: in our test on one face of a metal, it went from 0.8 to 1.9 N/m with the mesh and the thickness.", "The cut breaks 6.3 Sb–S (2.51 Å), 4.7 Ir–S (2.47 Å) and 4.7 Ir–Sb (2.59 Å) bonds per nm², for the two new faces together.", "The slab's two sides differ, so its energy and stress are their means, and any pair of numbers is in the order of the terminations.", "The slab is bare and stoichiometric. A learned potential (PET-OMat) chose its cut and starting positions, from which r²SCAN relaxed it, with its middle held. A reconstruction may have been missed.", "The remaining notes are on the crystal's structure and ground state.", "The gap in r²SCAN is typically 20 to 30% too narrow, by our tests.", "With spin–orbit coupling a gap in r²SCAN is usually too narrow, so it needn't be nearer the real one than the gap without."], "caution": "Some of these results are doubtful; see the notes after them.", "values": {"mean_surface_energy_J_per_m2": 1.71, "ionisation_energy_eV": [5.38, 6.21], "electron_affinity_eV": [3.67, 4.49], "ionisation_energy_hse06_eV": [5.59, 6.55], "electron_affinity_hse06_eV": [3.38, 4.34], "work_function_eV": [4.61, 5.43], "mean_tensile_surface_stress_averaged_over_directions_N_per_m": 1.1, "outer_atoms_move_out_from_slab_middle_A": [{"Sb": -0.2}, {"S": -0.27}]}, "structure": {"cell": {"a": 6.073}, "sites": [["Ir", "4a", 0.0119, 0.0119, 0.0119], ["Sb", "4a", 0.3779, 0.3779, 0.3779], ["S", "4a", 0.6164, 0.6164, 0.6164]], "relaxed_in": "r²SCAN", "starting_structure": "a calculated one from the Materials Project", "slab": {"atoms": 60, "thickness_A": 17.5, "surface_cell": {"a": 8.59, "b": 8.59, "gamma": 60.0}}}, "ground_state": {"method": "r²SCAN", "program": "dft", "energy_above_hull_meV_per_atom": 0, "magnetic_order": "none"}, "notes_on_the_results": {"notes": ["The slab has no gap, because its faces have states of their own or charge passes between them. Moments or a larger reconstruction could open a gap and lower the energy.", "The band edges in HSE06 rest on its gap for the crystal, of 2.21 eV. In our tests on eight semiconductors of Ru or Ir, HSE06's gaps were 0.3 eV wider than measured on average, and r²SCAN's were the nearer in six.", "HSE06 was run on a mesh that is coarse for a slab with no gap, so its band edges are less sure.", "The values leave out spin–orbit coupling, which takes the crystal's gap from 1.72 to 1.59 eV, and can move both band edges.", "Another cut of this face, which the learned potential puts about as low or lower, wasn't calculated to the end or failed a check."]}, "run_times": {"this_property": ["The learned potential PET-OMat, first guess at the structure, which DFT may not use (12 atoms): 8 s on 4 vCPUs (AMD EPYC).", "The learned potential PET-OMat, screening and relaxations of candidate slabs, 3 runs (at most 128 atoms): from 86 s (1 face) to 4.8 min (8 faces) on 16 vCPUs (AMD EPYC), summing to 8.2 min.", "r²SCAN relaxation in a fixed cell, 10 runs (cell with vacuum): from 15 s (24 atoms, 9 k-points, 5 steps) to 2.4 min (60 atoms, 30 k-points, 5 steps) on 16 vCPUs (AMD EPYC), summing to 11 min.", "r²SCAN single point, 18 runs: from 18 s (36 atoms, 12 k-points, cell with vacuum) to 9.1 min (120 atoms, 28 k-points, cell with vacuum) on 16 vCPUs (AMD EPYC), summing to 38 min.", "r²SCAN single point, 7 runs: from 15 s (12 atoms, 150 k-points) to 44 s (36 atoms, 6 k-points, cell with vacuum) on 4 vCPUs (AMD EPYC), summing to 3.5 min.", "r²SCAN single point with band energies, 3 runs (bands at 16 k-points, cell with vacuum): from 46 s (36 atoms, 25 k-points) to 3.3 min (60 atoms, 63 k-points) on 16 vCPUs (AMD EPYC), summing to 6.2 min.", "r²SCAN single point with band energies, 2 runs (12 atoms, bands at 1 k-point): 7 s (54 k-points) and 7 s (32 k-points) on 4 vCPUs (AMD EPYC).", "HSE06 single point with band energies (12 atoms, 54 k-points, bands at 4 k-points): 53 s on 16 vCPUs (AMD EPYC).", "HSE06 single point, 4 runs (cell with vacuum): from 6.0 min (24 atoms, 9 k-points) to 43 min (36 atoms, 12 k-points) on 16 vCPUs (AMD EPYC), summing to 74 min.", "Together these used 37 vCPU-hours.", "These runs were for 6 cuts of its faces together."]}}